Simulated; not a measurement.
{"formula": "Nb3Rh3Pd2", "space_group": "Pmmm", "property": "plasma frequency and Fermi velocity", "method": {"name": "r²SCAN", "program": "The DFT code and BoltzTraP2 26.3.1", "known_error": "In our tests on 28 metals, its plasma frequencies missed the measured ones by 13% in the median and were mostly too high, most of all in the magnets Fe and FeSn, at 1.7 and 2.6 times the measured."}, "notes": ["BoltzTraP2 interpolated the bands from 1872 irreducible k-points. The sums over the Fermi surface are at 300 K, without spin–orbit coupling. The plasma frequency is Drude's, unscreened. All electrons are taken to have one mean free path λ, which isn't calculated. Correlations that make electrons heavier are left out."], "values": {"plasma_frequency_eV": 4.43, "rms_fermi_velocity_1e5_m_per_s": 3.92, "resistivity_times_mean_free_path_1e-16_ohm_m2": 11.3, "lowest_plasma_frequency_eV": 3.47, "highest_plasma_frequency_eV": 4.93, "resistivity_times_mean_free_path_along_best_axis_1e-16_ohm_m2": 8.95, "resistivity_times_mean_free_path_along_worst_axis_1e-16_ohm_m2": 17.3}, "structure": {"cell": {"a": 3.94, "b": 3.965, "c": 7.836}, "sites": [["Nb", "1a", 0, 0, 0], ["Nb", "2s", 0.5, 0, 0.2623], ["Rh", "1c", 0, 0, 0.5], ["Rh", "1f", 0.5, 0.5, 0], ["Rh", "1h", 0.5, 0.5, 0.5], ["Pd", "2r", 0, 0.5, 0.2551]], "relaxed_in": "r²SCAN", "starting_structure": "a calculated one from the Alexandria database"}, "ground_state": {"method": "r²SCAN", "program": "dft", "energy_above_hull_meV_per_atom": 64, "magnetic_order": "none"}, "notes_on_the_results": {"notes": ["The plasma frequency is 4.93 eV along a, 4.76 along b and 3.47 along c, with a root mean square of 4.43. On their own k-mesh, these sums have 0.75 states per eV and atom at the Fermi level.", "The resistivity times λ is 8.95 × 10⁻¹⁶ Ω m² along a, 10.5 along b and 17.3 along c, with a harmonic mean of 11.3."]}, "run_times": {"this_property": ["r²SCAN single point with band energies (8 atoms, 392 k-points, bands at 117 k-points): 25 s on 4 vCPUs (Intel Xeon).", "r²SCAN single point with band energies, 7 runs (8 atoms, 392 k-points): from 6 s (bands at 276 k-points) to 24 s (bands at 936 k-points) on 16 vCPUs, summing to 91 s.", "BoltzTraP2, band interpolation and Boltzmann transport, 4 runs (8 atoms, 8 bands): from 4 s (117 irreducible k-points) to 22 s (1,872 irreducible k-points) on 4 vCPUs (Intel Xeon), summing to 40 s.", "Together these used 29 vCPU-minutes."]}}